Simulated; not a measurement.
{"formula": "Nb4InC2Se", "space_group": "P-6m2", "property": "optical response and colour of a metal", "method": {"name": "r²SCAN", "program": "dft", "known_error": "In our tests on 21 metals, its reflectance near 633 nm missed the measured one by 4 percentage points in the median, but by 19 to 28 in copper, TiN and AuAl₂, and in an earlier test by 38 in VN."}, "notes": ["The spectrum is that of independent particles, without local fields or spin–orbit coupling. The free electrons' damping isn't calculated, but taken as 0.1 eV. The transitions between bands are smeared by 0.1 eV, and their lifetimes, which would smooth peaks and dips, are left out.", "A reflectance is a flat surface's at normal incidence, and the colour is that of its mirror reflection in daylight. They and ε are means over polarisations. The film is free-standing and has that mean ε, and the sunlight is AM1.5G. The sphere is far smaller than the wavelength, and a value for a range is a mean over photon energy.", "The lowest plasmon is taken as the first energy at which ε₁ rises through zero with an ε₂ under 2, or under 5 if that zero is sharp. The strongest peak of energy loss can lie far higher. Over 8 eV ε₁ often grazes zero, so the plasmon can be many eV wide, and another zero could have counted. Its energy hasn't been tested against measurement."], "structure": {"cell": {"a": 3.274, "c": 13.18}, "sites": [["Nb", "2g", 0, 0, 0.3531], ["Nb", "2h", "1/3", "2/3", 0.1809], ["In", "1a", 0, 0, 0], ["C", "2i", "2/3", "1/3", 0.2653], ["Se", "1d", "1/3", "2/3", 0.5]], "relaxed_in": "r²SCAN", "starting_structure": "a calculated one from the Open Quantum Materials Database"}, "values": {"unscreened_plasma_energy_of_free_electrons_eV": 4.38, "least_unscreened_plasma_energy_over_polarisations_eV": 2.28, "polarisation_of_plasmon_and_onset": "across c", "lowest_plasmon_eV": 20.75, "interband_onset_eV": null, "reflectance_percent": {"450 nm": 48, "550 nm": 46, "633 nm": 50, "650 nm": 52}, "permittivity_at_633_nm": {"ε1": -0.11, "ε2": 17}, "interband_ε2": {"0.5 eV": 50, "0.75 eV": 60, "1 eV": 37, "1.25 eV": 28, "1.5 eV": 22, "2 eV": 16, "3 eV": 16, "5 eV": 12}, "plasmonic_quality_−ε1/ε2_at_633_nm": 0.01, "colour_CIELAB": {"L*": 75, "a*": 1, "b*": -1, "C*": 1}, "sunlight_absorbed_by_an_opaque_piece_percent": 43, "daylight_through_a_10_nm_film_percent": 27, "width_of_hyperbolic_range_eV": 0.0, "absorption_of_a_small_sphere_in_water_um2_per_um3": {"400 to 700 nm": 14, "700 to 1350 nm": 5.8}, "mean_interband_ε2_from_800_to_2500_nm": 40}, "ground_state": {"method": "r²SCAN", "program": "dft", "energy_above_hull_meV_per_atom": 43, "magnetic_order": "none"}, "notes_on_the_results": {"notes": ["The free electrons' plasma energy is 4.38 eV (5.1 across c and 2.3 along c). The plasmon is given for light polarised across c, where the crystal conducts best. That polarisation's ε₁ first rises through zero at 1.72 eV, but with an ε₂ of 16 that is too damped to count as a plasmon. The lowest zero that is sharp, or has little loss, is the plasmon at 20.75 eV.", "Up to 8 eV, the mean ε₂ of the transitions between bands has local peaks of 62 at 0.7 eV and 13 at 4.8 eV. For light polarised across c, the ε₂ of the transitions between bands is already over 1 at 0.3 eV, the lowest energy that is looked at, so no onset is given. A clear window, in which it stays under 1 just above the plasmon, is looked for only where the plasmon lies under 5 eV.", "At 633 nm, by axis, ε is 1.0 + 15i across c and −2.4 + 20i along c. Depending on the polarisation, it reflects 47% across c and 56% along c, a contrast of 9 points.", "The absorption of a small sphere of it in water has no strong, clear peak between 0.5 and 5 eV, but rises to 39 μm² per μm³ by 5 eV. The sphere's plasmon needs ε₁ near −3.5 and a small ε₂.", "From 3.09 eV to 4.03 eV, ε₁ is negative for one polarisation and positive for another, and that is the widest of several such stretches. But to count as hyperbolic it has to be larger in size than ε₂ in both, and no such range is 0.05 eV wide. Within that stretch it comes nearest at 3.40 eV, where ε is 1.7 + 11i across c and −2.0 + 13i along c."]}, "run_times": {"this_property": ["r²SCAN single point with independent-particle optics (8 atoms, 676 k-points, 104 bands, k·p interpolation between the k-points): 84 s on 4 vCPUs (AMD EPYC)."]}}